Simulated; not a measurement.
{"series": "A free film of a compound in the phase polar orthorhombic (Pca2₁) with (011) faces, 8 layers of cations thick, at -3% biaxial strain, with 1 × (OH⁻ added on the polarisation's positive face and H⁺ added on its negative one) in the cell", "what_changes": "the compound", "about": "These values are gathered from the members' own records, and the series may have further members that aren't given here. A pair of members is compared in the methods that have both. The methods disagree on it if two put it in opposite orders, each by more than any stated margin, and it's otherwise too close to tell if one is within that margin. Signs are counted likewise. A percentage is null where the mean size is within the margin. Agreement between methods doesn't show that they're right.", "quantities": [{"quantity": "the mean surface energy of its two faces, against free H2O at 0 K, in J/m²", "methods_and_checks": ["Single points, in VASP unless another code is named, on r²SCAN+rVV10 structures that the learned potential PET-MAD searched, at 0 K with static nuclei. One-shot HSE06 is HSE06's energy and levels on r²SCAN+rVV10's orbitals, without self-consistency. It hasn't been checked against measurements. A search with twice the effort, from another seed, found a lower form, by over 0.02 J/m², in 3 of 34 films with an ending or moved ions that keep their phase. The largest gain was 0.09 J/m², or 8% of their mean surface energy. The records give the forms so found, but a film with no such start may have missed as much."], "members": [{"member": "HfO2", "note": "A film that we count as having left this phase is 0.03 J/m² lower in r²SCAN+rVV10. The bare film that its change counts from is only metastable, 0.83 J/m² over one that has left the phase, in r²SCAN+rVV10.", "r²SCAN+rVV10": 1.433, "r²SCAN": 1.191, "PBEsol": 1.094, "LDA": 1.264, "one-shot HSE06": 1.081, "HSE06": 1.076}, {"member": "ZrO2", "note": "A film that we count as having left this phase is 0.06 J/m² lower in r²SCAN+rVV10. The bare film that its change counts from is only metastable, 0.80 J/m² over one that has left the phase, in r²SCAN+rVV10.", "r²SCAN+rVV10": 1.285, "r²SCAN": 1.051, "PBEsol": 0.994, "LDA": 1.202, "one-shot HSE06": 0.989, "HSE06": 0.983}, {"member": "Hf0.5Zr0.5O2", "note": "A film that we count as having left this phase is 0.05 J/m² lower in r²SCAN+rVV10. The bare film that its change counts from lies on another cut of the crystal, so that change includes rearranging the film from one cut to the other. The bare film that its change counts from is only metastable, 0.79 J/m² over one that has left the phase, in r²SCAN+rVV10.", "r²SCAN+rVV10": 1.354, "r²SCAN": 1.107, "PBEsol": 1.033, "LDA": 1.251, "one-shot HSE06": 1.025, "HSE06": 1.019}], "agreement": {"margin": 0.02, "all methods": {"on_each_member's_sign": {"agree": 3, "disagree": 0}, "on_each_pair's_order": {"agree": 2, "disagree": 0, "too_close_to_tell": 1}}, "r²SCAN against r²SCAN+rVV10": {"on_each_member's_sign": {"agree": 3, "disagree": 0}, "on_each_pair's_order": {"agree": 3, "disagree": 0}, "mean_difference": -0.241, "mean_absolute_difference_as_percent_of_the_mean_size": 17.8, "mean_absolute_difference_in_changes_between_members_as_percent_of_their_mean_size": 8.8}, "PBEsol against r²SCAN+rVV10": {"on_each_member's_sign": {"agree": 3, "disagree": 0}, "on_each_pair's_order": {"agree": 3, "disagree": 0}, "mean_difference": -0.317, "mean_absolute_difference_as_percent_of_the_mean_size": 23.4, "mean_absolute_difference_in_changes_between_members_as_percent_of_their_mean_size": 32.4}, "LDA against r²SCAN+rVV10": {"on_each_member's_sign": {"agree": 3, "disagree": 0}, "on_each_pair's_order": {"agree": 2, "disagree": 0, "too_close_to_tell": 1}, "mean_difference": -0.118, "mean_absolute_difference_as_percent_of_the_mean_size": 8.7, "mean_absolute_difference_in_changes_between_members_as_percent_of_their_mean_size": 58.1}, "one-shot HSE06 against r²SCAN+rVV10": {"on_each_member's_sign": {"agree": 3, "disagree": 0}, "on_each_pair's_order": {"agree": 3, "disagree": 0}, "mean_difference": -0.326, "mean_absolute_difference_as_percent_of_the_mean_size": 24.0, "mean_absolute_difference_in_changes_between_members_as_percent_of_their_mean_size": 37.8}, "HSE06 against r²SCAN+rVV10": {"on_each_member's_sign": {"agree": 3, "disagree": 0}, "on_each_pair's_order": {"agree": 3, "disagree": 0}, "mean_difference": -0.331, "mean_absolute_difference_as_percent_of_the_mean_size": 24.4, "mean_absolute_difference_in_changes_between_members_as_percent_of_their_mean_size": 37.2}}}, {"quantity": "the film's energy over the compound's usual crystal, against free H2O at 0 K, in meV per cation", "methods_and_checks": ["Single points, in VASP unless another code is named, on r²SCAN+rVV10 structures that the learned potential PET-MAD searched, at 0 K with static nuclei. One-shot HSE06 is HSE06's energy and levels on r²SCAN+rVV10's orbitals, without self-consistency. It hasn't been checked against measurements. A search with twice the effort, from another seed, found a lower form, by over 0.02 J/m², in 3 of 34 films with an ending or moved ions that keep their phase. The largest gain was 0.09 J/m², or 8% of their mean surface energy. The records give the forms so found, but a film with no such start may have missed as much."], "members": [{"member": "HfO2", "note": "A film that we count as having left this phase is 0.03 J/m² lower in r²SCAN+rVV10. The bare film that its change counts from is only metastable, 0.83 J/m² over one that has left the phase, in r²SCAN+rVV10.", "r²SCAN+rVV10": 516.1, "r²SCAN": 478.3, "PBEsol": 434.4, "LDA": 432.6, "one-shot HSE06": 450.4, "HSE06": 449.2}, {"member": "ZrO2", "note": "A film that we count as having left this phase is 0.06 J/m² lower in r²SCAN+rVV10. The bare film that its change counts from is only metastable, 0.80 J/m² over one that has left the phase, in r²SCAN+rVV10.", "r²SCAN+rVV10": 464.6, "r²SCAN": 424.6, "PBEsol": 384.8, "LDA": 398.2, "one-shot HSE06": 403.8, "HSE06": 402.6}, {"member": "Hf0.5Zr0.5O2", "note": "A film that we count as having left this phase is 0.05 J/m² lower in r²SCAN+rVV10. The bare film that its change counts from lies on another cut of the crystal, so that change includes rearranging the film from one cut to the other. The bare film that its change counts from is only metastable, 0.79 J/m² over one that has left the phase, in r²SCAN+rVV10.", "r²SCAN+rVV10": 487.8, "r²SCAN": 446.2, "PBEsol": 405.4, "LDA": 419.1, "one-shot HSE06": 423.2, "HSE06": 421.9}], "agreement": {"margin": 3.0, "all methods": {"on_each_member's_sign": {"agree": 3, "disagree": 0}, "on_each_pair's_order": {"agree": 3, "disagree": 0}}, "r²SCAN against r²SCAN+rVV10": {"on_each_member's_sign": {"agree": 3, "disagree": 0}, "on_each_pair's_order": {"agree": 3, "disagree": 0}, "mean_difference": -39.8, "mean_absolute_difference_as_percent_of_the_mean_size": 8.1, "mean_absolute_difference_in_changes_between_members_as_percent_of_their_mean_size": 7.4}, "PBEsol against r²SCAN+rVV10": {"on_each_member's_sign": {"agree": 3, "disagree": 0}, "on_each_pair's_order": {"agree": 3, "disagree": 0}, "mean_difference": -81.3, "mean_absolute_difference_as_percent_of_the_mean_size": 16.6, "mean_absolute_difference_in_changes_between_members_as_percent_of_their_mean_size": 5.0}, "LDA against r²SCAN+rVV10": {"on_each_member's_sign": {"agree": 3, "disagree": 0}, "on_each_pair's_order": {"agree": 3, "disagree": 0}, "mean_difference": -72.9, "mean_absolute_difference_as_percent_of_the_mean_size": 14.9, "mean_absolute_difference_in_changes_between_members_as_percent_of_their_mean_size": 33.2}, "one-shot HSE06 against r²SCAN+rVV10": {"on_each_member's_sign": {"agree": 3, "disagree": 0}, "on_each_pair's_order": {"agree": 3, "disagree": 0}, "mean_difference": -63.7, "mean_absolute_difference_as_percent_of_the_mean_size": 13.0, "mean_absolute_difference_in_changes_between_members_as_percent_of_their_mean_size": 9.5}, "HSE06 against r²SCAN+rVV10": {"on_each_member's_sign": {"agree": 3, "disagree": 0}, "on_each_pair's_order": {"agree": 3, "disagree": 0}, "mean_difference": -64.9, "mean_absolute_difference_as_percent_of_the_mean_size": 13.3, "mean_absolute_difference_in_changes_between_members_as_percent_of_their_mean_size": 9.5}}}, {"quantity": "the film's gap, in eV", "methods_and_checks": ["Single points, in VASP unless another code is named, on r²SCAN+rVV10 structures that the learned potential PET-MAD searched, at 0 K with static nuclei. One-shot HSE06 is HSE06's energy and levels on r²SCAN+rVV10's orbitals, without self-consistency. The crystals' ionisation energies in HSE06, one-shot or self-consistent, against 9 from photoemission on oxides and GaN: 7% off on average (our mark is 10%), and 3 are too large in size; the changes between them are 71% off (mark 50%), and 24 of 27 go the right way. This missed our marks. A search with twice the effort, from another seed, found a lower form, by over 0.02 J/m², in 3 of 34 films with an ending or moved ions that keep their phase. The largest gain was 0.09 J/m², or 8% of their mean surface energy. The records give the forms so found, but a film with no such start may have missed as much. With hydrogen on the faces, the levels depend on which of several nearly tied arrangements is lowest. In 33 of our first 94 watered films with several forms, those within 0.1 eV of each other differed by over 0.5 eV in the vacuum's step, and by up to 1.9 eV, or 30% of an ionisation energy. One-shot gaps are wider than self-consistent ones by 10% in TiO2, 32% in CeO2, and within 5% of them in our other compounds that had both."], "members": [{"member": "HfO2", "note": "A film that we count as having left this phase is 0.03 J/m² lower in r²SCAN+rVV10. The bare film that its change counts from is only metastable, 0.83 J/m² over one that has left the phase, in r²SCAN+rVV10.", "r²SCAN+rVV10": 4.33, "one-shot HSE06": 5.55, "HSE06": 5.44}, {"member": "ZrO2", "note": "A film that we count as having left this phase is 0.06 J/m² lower in r²SCAN+rVV10. The bare film that its change counts from is only metastable, 0.80 J/m² over one that has left the phase, in r²SCAN+rVV10.", "r²SCAN+rVV10": 3.58, "one-shot HSE06": 4.81, "HSE06": 4.59}, {"member": "Hf0.5Zr0.5O2", "note": "A film that we count as having left this phase is 0.05 J/m² lower in r²SCAN+rVV10. The bare film that its change counts from lies on another cut of the crystal, so that change includes rearranging the film from one cut to the other. The bare film that its change counts from is only metastable, 0.79 J/m² over one that has left the phase, in r²SCAN+rVV10.", "r²SCAN+rVV10": 3.69, "one-shot HSE06": 4.92, "HSE06": 4.7}], "agreement": {"margin": 0.05, "all methods": {"on_each_member's_sign": {"agree": 3, "disagree": 0}, "on_each_pair's_order": {"agree": 3, "disagree": 0}}, "one-shot HSE06 against r²SCAN+rVV10": {"on_each_member's_sign": {"agree": 3, "disagree": 0}, "on_each_pair's_order": {"agree": 3, "disagree": 0}, "mean_difference": 1.23, "mean_absolute_difference_as_percent_of_the_mean_size": 31.7, "mean_absolute_difference_in_changes_between_members_as_percent_of_their_mean_size": 1.3}, "HSE06 against r²SCAN+rVV10": {"on_each_member's_sign": {"agree": 3, "disagree": 0}, "on_each_pair's_order": {"agree": 3, "disagree": 0}, "mean_difference": 1.04, "mean_absolute_difference_as_percent_of_the_mean_size": 27.0, "mean_absolute_difference_in_changes_between_members_as_percent_of_their_mean_size": 13.3}}}, {"quantity": "the crystal's ionisation energy through the film's faces, as their mean, in eV", "methods_and_checks": ["Single points, in VASP unless another code is named, on r²SCAN+rVV10 structures that the learned potential PET-MAD searched, at 0 K with static nuclei. One-shot HSE06 is HSE06's energy and levels on r²SCAN+rVV10's orbitals, without self-consistency. The crystals' ionisation energies in HSE06, one-shot or self-consistent, against 9 from photoemission on oxides and GaN: 7% off on average (our mark is 10%), and 3 are too large in size; the changes between them are 71% off (mark 50%), and 24 of 27 go the right way. This missed our marks. A search with twice the effort, from another seed, found a lower form, by over 0.02 J/m², in 3 of 34 films with an ending or moved ions that keep their phase. The largest gain was 0.09 J/m², or 8% of their mean surface energy. The records give the forms so found, but a film with no such start may have missed as much. With hydrogen on the faces, the levels depend on which of several nearly tied arrangements is lowest. In 33 of our first 94 watered films with several forms, those within 0.1 eV of each other differed by over 0.5 eV in the vacuum's step, and by up to 1.9 eV, or 30% of an ionisation energy. One-shot gaps are wider than self-consistent ones by 10% in TiO2, 32% in CeO2, and within 5% of them in our other compounds that had both."], "members": [{"member": "HfO2", "note": "A film that we count as having left this phase is 0.03 J/m² lower in r²SCAN+rVV10. The bare film that its change counts from is only metastable, 0.83 J/m² over one that has left the phase, in r²SCAN+rVV10.", "r²SCAN+rVV10": 6.86, "one-shot HSE06": 7.6, "HSE06": 7.6}, {"member": "ZrO2", "note": "A film that we count as having left this phase is 0.06 J/m² lower in r²SCAN+rVV10. The bare film that its change counts from is only metastable, 0.80 J/m² over one that has left the phase, in r²SCAN+rVV10.", "r²SCAN+rVV10": 6.75, "one-shot HSE06": 7.5, "HSE06": 7.47}, {"member": "Hf0.5Zr0.5O2", "note": "A film that we count as having left this phase is 0.05 J/m² lower in r²SCAN+rVV10. The bare film that its change counts from lies on another cut of the crystal, so that change includes rearranging the film from one cut to the other. The bare film that its change counts from is only metastable, 0.79 J/m² over one that has left the phase, in r²SCAN+rVV10.", "r²SCAN+rVV10": 6.82, "one-shot HSE06": 7.57, "HSE06": 7.55}], "agreement": {"margin": 0.05, "all methods": {"on_each_member's_sign": {"agree": 3, "disagree": 0}, "on_each_pair's_order": {"agree": 2, "disagree": 0, "too_close_to_tell": 1}}, "one-shot HSE06 against r²SCAN+rVV10": {"on_each_member's_sign": {"agree": 3, "disagree": 0}, "on_each_pair's_order": {"agree": 2, "disagree": 0, "too_close_to_tell": 1}, "mean_difference": 0.747, "mean_absolute_difference_as_percent_of_the_mean_size": 11.0, "mean_absolute_difference_in_changes_between_members_as_percent_of_their_mean_size": 9.1}, "HSE06 against r²SCAN+rVV10": {"on_each_member's_sign": {"agree": 3, "disagree": 0}, "on_each_pair's_order": {"agree": 2, "disagree": 0, "too_close_to_tell": 1}, "mean_difference": 0.73, "mean_absolute_difference_as_percent_of_the_mean_size": 10.7, "mean_absolute_difference_in_changes_between_members_as_percent_of_their_mean_size": 18.2}}}, {"quantity": "the energy of the change from the bare film, against free H2O at 0 K, in eV for each pair of charges", "methods_and_checks": ["Single points, in VASP unless another code is named, on r²SCAN+rVV10 structures that the learned potential PET-MAD searched, at 0 K with static nuclei. One-shot HSE06 is HSE06's energy and levels on r²SCAN+rVV10's orbitals, without self-consistency. It hasn't been checked against measurements. A search with twice the effort, from another seed, found a lower form, by over 0.02 J/m², in 3 of 34 films with an ending or moved ions that keep their phase. The largest gain was 0.09 J/m², or 8% of their mean surface energy. The records give the forms so found, but a film with no such start may have missed as much."], "members": [{"member": "HfO2", "note": "A film that we count as having left this phase is 0.03 J/m² lower in r²SCAN+rVV10. The bare film that its change counts from is only metastable, 0.83 J/m² over one that has left the phase, in r²SCAN+rVV10.", "r²SCAN+rVV10": -4.661, "r²SCAN": -4.463, "PBEsol": -4.357, "LDA": -4.972, "one-shot HSE06": -4.231, "HSE06": -4.215}, {"member": "ZrO2", "note": "A film that we count as having left this phase is 0.06 J/m² lower in r²SCAN+rVV10. The bare film that its change counts from is only metastable, 0.80 J/m² over one that has left the phase, in r²SCAN+rVV10.", "r²SCAN+rVV10": -4.34, "r²SCAN": -4.221, "PBEsol": -4.089, "LDA": -4.508, "one-shot HSE06": -4.021, "HSE06": -4.042}, {"member": "Hf0.5Zr0.5O2", "note": "A film that we count as having left this phase is 0.05 J/m² lower in r²SCAN+rVV10. The bare film that its change counts from lies on another cut of the crystal, so that change includes rearranging the film from one cut to the other. The bare film that its change counts from is only metastable, 0.79 J/m² over one that has left the phase, in r²SCAN+rVV10.", "r²SCAN+rVV10": -4.435, "r²SCAN": -4.317, "PBEsol": -4.206, "LDA": -4.597, "one-shot HSE06": -4.092, "HSE06": -4.092}], "agreement": {"margin": 0.03, "all methods": {"on_each_member's_sign": {"agree": 3, "disagree": 0}, "on_each_pair's_order": {"agree": 3, "disagree": 0}}, "r²SCAN against r²SCAN+rVV10": {"on_each_member's_sign": {"agree": 3, "disagree": 0}, "on_each_pair's_order": {"agree": 3, "disagree": 0}, "mean_difference": 0.145, "mean_absolute_difference_as_percent_of_the_mean_size": 3.2, "mean_absolute_difference_in_changes_between_members_as_percent_of_their_mean_size": 24.9}, "PBEsol against r²SCAN+rVV10": {"on_each_member's_sign": {"agree": 3, "disagree": 0}, "on_each_pair's_order": {"agree": 3, "disagree": 0}, "mean_difference": 0.261, "mean_absolute_difference_as_percent_of_the_mean_size": 5.8, "mean_absolute_difference_in_changes_between_members_as_percent_of_their_mean_size": 23.4}, "LDA against r²SCAN+rVV10": {"on_each_member's_sign": {"agree": 3, "disagree": 0}, "on_each_pair's_order": {"agree": 3, "disagree": 0}, "mean_difference": -0.214, "mean_absolute_difference_as_percent_of_the_mean_size": 4.8, "mean_absolute_difference_in_changes_between_members_as_percent_of_their_mean_size": 46.4}, "one-shot HSE06 against r²SCAN+rVV10": {"on_each_member's_sign": {"agree": 3, "disagree": 0}, "on_each_pair's_order": {"agree": 3, "disagree": 0}, "mean_difference": 0.364, "mean_absolute_difference_as_percent_of_the_mean_size": 8.1, "mean_absolute_difference_in_changes_between_members_as_percent_of_their_mean_size": 34.6}, "HSE06 against r²SCAN+rVV10": {"on_each_member's_sign": {"agree": 3, "disagree": 0}, "on_each_pair's_order": {"agree": 3, "disagree": 0}, "mean_difference": 0.362, "mean_absolute_difference_as_percent_of_the_mean_size": 8.1, "mean_absolute_difference_in_changes_between_members_as_percent_of_their_mean_size": 46.1}}}, {"quantity": "the mean surface stress, in N/m", "methods_and_checks": ["Single points, in VASP unless another code is named, on r²SCAN+rVV10 structures that the learned potential PET-MAD searched, at 0 K with static nuclei. One-shot HSE06 is HSE06's energy and levels on r²SCAN+rVV10's orbitals, without self-consistency. It hasn't been checked against measurements. A search with twice the effort, from another seed, found a lower form, by over 0.02 J/m², in 3 of 34 films with an ending or moved ions that keep their phase. The largest gain was 0.09 J/m², or 8% of their mean surface energy. The records give the forms so found, but a film with no such start may have missed as much."], "members": [{"member": "HfO2", "note": "A film that we count as having left this phase is 0.03 J/m² lower in r²SCAN+rVV10. The bare film that its change counts from is only metastable, 0.83 J/m² over one that has left the phase, in r²SCAN+rVV10.", "r²SCAN+rVV10": 2.43}, {"member": "ZrO2", "note": "A film that we count as having left this phase is 0.06 J/m² lower in r²SCAN+rVV10. The bare film that its change counts from is only metastable, 0.80 J/m² over one that has left the phase, in r²SCAN+rVV10.", "r²SCAN+rVV10": 5.63}, {"member": "Hf0.5Zr0.5O2", "note": "A film that we count as having left this phase is 0.05 J/m² lower in r²SCAN+rVV10. The bare film that its change counts from lies on another cut of the crystal, so that change includes rearranging the film from one cut to the other. The bare film that its change counts from is only metastable, 0.79 J/m² over one that has left the phase, in r²SCAN+rVV10.", "r²SCAN+rVV10": 6.08}]}, {"quantity": "the vacuum's level beside the polarisation's negative face, over that beside its positive one, in eV", "methods_and_checks": ["Single points, in VASP unless another code is named, on r²SCAN+rVV10 structures that the learned potential PET-MAD searched, at 0 K with static nuclei. One-shot HSE06 is HSE06's energy and levels on r²SCAN+rVV10's orbitals, without self-consistency. It hasn't been checked against measurements. A search with twice the effort, from another seed, found a lower form, by over 0.02 J/m², in 3 of 34 films with an ending or moved ions that keep their phase. The largest gain was 0.09 J/m², or 8% of their mean surface energy. The records give the forms so found, but a film with no such start may have missed as much. With hydrogen on the faces, the levels depend on which of several nearly tied arrangements is lowest. In 33 of our first 94 watered films with several forms, those within 0.1 eV of each other differed by over 0.5 eV in the vacuum's step, and by up to 1.9 eV, or 30% of an ionisation energy."], "members": [{"member": "HfO2", "note": "A film that we count as having left this phase is 0.03 J/m² lower in r²SCAN+rVV10. The bare film that its change counts from is only metastable, 0.83 J/m² over one that has left the phase, in r²SCAN+rVV10.", "r²SCAN+rVV10": -0.67, "r²SCAN": -0.69, "PBEsol": -0.57, "LDA": -0.5}, {"member": "ZrO2", "note": "A film that we count as having left this phase is 0.06 J/m² lower in r²SCAN+rVV10. The bare film that its change counts from is only metastable, 0.80 J/m² over one that has left the phase, in r²SCAN+rVV10.", "r²SCAN+rVV10": -1.02, "r²SCAN": -1.03, "PBEsol": -0.86, "LDA": -0.81}, {"member": "Hf0.5Zr0.5O2", "note": "A film that we count as having left this phase is 0.05 J/m² lower in r²SCAN+rVV10. The bare film that its change counts from lies on another cut of the crystal, so that change includes rearranging the film from one cut to the other. The bare film that its change counts from is only metastable, 0.79 J/m² over one that has left the phase, in r²SCAN+rVV10.", "r²SCAN+rVV10": -1.18, "r²SCAN": -1.19, "PBEsol": -1.01, "LDA": -0.95}], "agreement": {"margin": 0.05, "all methods": {"on_each_member's_sign": {"agree": 3, "disagree": 0}, "on_each_pair's_order": {"agree": 3, "disagree": 0}}, "r²SCAN against r²SCAN+rVV10": {"on_each_member's_sign": {"agree": 3, "disagree": 0}, "on_each_pair's_order": {"agree": 3, "disagree": 0}, "mean_difference": -0.0133, "mean_absolute_difference_as_percent_of_the_mean_size": 1.4, "mean_absolute_difference_in_changes_between_members_as_percent_of_their_mean_size": 2.0}, "PBEsol against r²SCAN+rVV10": {"on_each_member's_sign": {"agree": 3, "disagree": 0}, "on_each_pair's_order": {"agree": 3, "disagree": 0}, "mean_difference": 0.143, "mean_absolute_difference_as_percent_of_the_mean_size": 15.0, "mean_absolute_difference_in_changes_between_members_as_percent_of_their_mean_size": 13.7}, "LDA against r²SCAN+rVV10": {"on_each_member's_sign": {"agree": 3, "disagree": 0}, "on_each_pair's_order": {"agree": 3, "disagree": 0}, "mean_difference": 0.203, "mean_absolute_difference_as_percent_of_the_mean_size": 21.3, "mean_absolute_difference_in_changes_between_members_as_percent_of_their_mean_size": 11.8}}}, {"quantity": "the polar shift in the film's middle, as a percentage of the crystal's", "methods_and_checks": ["Single points, in VASP unless another code is named, on r²SCAN+rVV10 structures that the learned potential PET-MAD searched, at 0 K with static nuclei. One-shot HSE06 is HSE06's energy and levels on r²SCAN+rVV10's orbitals, without self-consistency. It hasn't been checked against measurements. A search with twice the effort, from another seed, found a lower form, by over 0.02 J/m², in 3 of 34 films with an ending or moved ions that keep their phase. The largest gain was 0.09 J/m², or 8% of their mean surface energy. The records give the forms so found, but a film with no such start may have missed as much. With hydrogen on the faces, the levels depend on which of several nearly tied arrangements is lowest. In 33 of our first 94 watered films with several forms, those within 0.1 eV of each other differed by over 0.5 eV in the vacuum's step, and by up to 1.9 eV, or 30% of an ionisation energy."], "members": [{"member": "HfO2", "note": "A film that we count as having left this phase is 0.03 J/m² lower in r²SCAN+rVV10. The bare film that its change counts from is only metastable, 0.83 J/m² over one that has left the phase, in r²SCAN+rVV10.", "r²SCAN+rVV10": 103.0}, {"member": "ZrO2", "note": "A film that we count as having left this phase is 0.06 J/m² lower in r²SCAN+rVV10. The bare film that its change counts from is only metastable, 0.80 J/m² over one that has left the phase, in r²SCAN+rVV10.", "r²SCAN+rVV10": 80.0}, {"member": "Hf0.5Zr0.5O2", "note": "A film that we count as having left this phase is 0.05 J/m² lower in r²SCAN+rVV10. The bare film that its change counts from lies on another cut of the crystal, so that change includes rearranging the film from one cut to the other. The bare film that its change counts from is only metastable, 0.79 J/m² over one that has left the phase, in r²SCAN+rVV10.", "r²SCAN+rVV10": 78.0}]}]}